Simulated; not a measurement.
{"formula": "CuV3(PO4)6", "space_group": "R3", "property": "core-level shift in X-ray photoemission", "of": {"line": "O 1s", "reference": "IrO₂, in space group 136"}, "method": {"name": "r²SCAN without spin–orbit coupling, with a core electron taken out of one atom in a supercell of 272 atoms, and the valence electrons relaxed (ΔSCF). Our own script subtracts the reference crystal's result", "program": "VASP 6.6.1, with our DFT code and pydefect 0.10.1 for a charged supercell's images", "known_error": "Our only tests on magnets were ten lines of Fe, Co, Ni, NiO, Co₃Sn₂S₂, CuBi₂O₄ and VN (to which r²SCAN gives moments), of which divalent Cu's lay 1.5 eV below the measured one, and the others from 0.7 below to 0.4 above, while in ionic oxides without moments most lines were about 1 eV too high."}, "notes": ["The spins were started in the crystal's antiferromagnetic order. The reference, IrO₂, is calculated with no moments allowed, so any shift includes what the moments themselves do.", "The hole leaves the supercell charged. The screening part includes a correction of +0.19 eV for its periodic images, with the electrons' permittivity of 7.0 to 7.2 that our DFT code gives in PBEsol+U.", "Counted from the valence band's top, as the known error's measurements of such crystals are too, a shift tells as much of that top as of the atom's charge. Counted from the Fermi level, as most spectra are, the line would lie higher by up to that top's real distance from the conduction band. The top is r²SCAN's, whose error differs between kinds of state, so a small shift between two crystals with unlike tops may be the functional's.", "The sites of O are numbered as the structure lists them, and a value without a site is the mean over its atoms.", "A positive shift is a higher binding energy than the reference's. The initial-state part is from the level's depth in the ground state, and the screening part is positive where the hole is screened less well than in the reference. Satellites, vibrations and surfaces are left out.", "The level's depth is from the crystal's own cell, and the screening part from two runs of the supercell with the same settings, with the hole and without. There the hole's atom is a species of its own, and the others may have softer PAW files.", "The reference was calculated at its measured structure.", "The remaining notes are on the crystal's structure and ground state.", "r²SCAN can choose the wrong magnetic order, or give one to a crystal that really has none."], "caution": "The crystal's structure or ground state is in some doubt; see the notes after the results.", "values": {"binding_energy_from_the_valence_band_top_eV": 528.56, "binding_energy_shift_eV": -1.44, "initial_state_part_eV": -2.97, "screening_part_eV": 1.53, "binding_energy_from_the_valence_band_top_by_site_eV": {"O1": 528.56, "O2": 528.82, "O3": 528.74, "O4": 528.28, "O5": 528.68, "O6": 528.64, "O7": 528.65, "O8": 528.11}, "binding_energy_shift_by_site_eV": {"O1": -1.44, "O2": -1.18, "O3": -1.26, "O4": -1.72, "O5": -1.32, "O6": -1.36, "O7": -1.35, "O8": -1.89}, "initial_state_part_by_site_eV": {"O1": -2.93, "O2": -2.6, "O3": -2.66, "O4": -3.37, "O5": -2.72, "O6": -2.9, "O7": -2.97, "O8": -3.6}, "screening_part_by_site_eV": {"O1": 1.49, "O2": 1.42, "O3": 1.4, "O4": 1.65, "O5": 1.4, "O6": 1.54, "O7": 1.62, "O8": 1.71}, "counted_from": "the valence band's top", "reference_counted_from": "the Fermi level"}, "structure": {"cell": {"a": 8.246, "c": 21.459}, "sites": [["Cu", "3a", 0, 0, 0.0019], ["V", "3a", 0, 0, 0.2203], ["V", "3a", 0, 0, 0.4972], ["V", "3a", 0, 0, 0.7148], ["P", "9b", 0.0046, 0.2812, 0.1063], ["P", "9b", 0.0014, 0.7203, 0.6083], ["O", "9b", -0.0107, 0.8127, 0.5477], ["O", "9b", 0.0686, 0.2131, 0.7608], ["O", "9b", -0.0048, 0.8175, 0.2684], ["O", "9b", 0.0812, 0.2224, 0.0527], ["O", "9b", 0.1428, 0.4922, 0.116], ["O", "9b", 0.1924, 0.7333, 0.3296], ["O", "9b", 0.1556, 0.4758, 0.834], ["O", "9b", 0.1952, 0.7503, 0.6149]], "relaxed_in": "r²SCAN", "starting_structure": "a calculated one from the Materials Project"}, "ground_state": {"method": "r²SCAN", "program": "our DFT code", "energy_above_hull_meV_per_atom": 41, "magnetic_order": "antiferromagnetic"}, "notes_on_the_results": {"notes": ["The remaining notes are on the crystal's structure and ground state.", "Without a U, the gap in r²SCAN of a compound with moments on an open d shell can be several times too narrow."]}, "run_times": {"this_property": ["Our DFT code, PBEsol+U DFPT permittivity and Born charges with their ground state (68 atoms, 32 k-points, further k-points of its own for the field's response, spin-polarised): 4.5 min on 16 vCPUs (AMD EPYC).", "pydefect, image-charge correction: 2 s on 4 vCPUs (AMD EPYC).", "Its runs, timed or not, include those on its reference."]}}